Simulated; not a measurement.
{"formula": "EuNpO4(OH)·H2O", "space_group": "P-1", "property": "Mössbauer parameters", "of": {"nucleus": "151Eu"}, "method": {"name": "r²SCAN", "program": "dft", "known_error": "In our tests its isomer shifts missed 26 measured ones by 1.3 mm/s on average, of a range of 14."}, "notes": ["The parameters are for atoms at rest. Velocities are for the γ ray of 21.54 keV. The coupling is eQVzz, for the ground level's tabulated quadrupole moment Q of +903 mb (Stone, IAEA, INDC(NDS)-0833, 2021).", "The isomer shift is against EuF₃, from the density at the nucleus by a straight line that is fitted to the measured shifts of 26 sites. It spreads the shifts of Eu(II) about half as widely again as they are measured. For Eu(III) it has held only in oxides and a fluoride. Beside Cl and Br, r²SCAN left that ion partly divalent, and its shift 4 mm/s too low. We haven't compared this nucleus's calculated couplings with measured ones.", "Spin–orbit coupling is left out, which can move the gradients at and beside Eu and Np. In our tests it moved some heavy elements' by next to nothing, and Bi's in Bi₂Se₃ by over half.", "The gradients are those of the magnetic state, whose order, uneven filling of the orbitals or slight distortion can give a site a gradient or an asymmetry that the structure's symmetry forbids.", "In a metal, Eu that is really trivalent or of intermediate valence can come out too nearly divalent, with a shift that is several mm/s too low.", "The remaining notes are on the crystal's structure and ground state.", "r²SCAN can make the volume of a compound of divalent Eu 5% too small. It also binds trivalent Eu too weakly, by about 0.6 eV for each Eu atom beyond its usual error, in our test against measurement.", "A partly filled 5f shell has several states in r²SCAN, and a calculation can end in one that is up to 0.1 eV per atom above the lowest, with another gap and another ranking of the magnetic orders.", "The ground state's moments on neptunium are the spins alone, without the orbital moments that spin–orbit coupling brings. The real moments on neptunium, and their order, may be quite different, or they may vanish.", "r²SCAN can give a metal moments that are too large, or that the real one lacks, and can choose the wrong order."], "caution": "The crystal's structure or ground state is in some doubt; see the notes after the results.", "structure": {"cell": {"a": 6.758, "b": 6.65, "c": 6.542, "alpha": 86.85, "beta": 65.9, "gamma": 71.66}, "sites": [["Eu", "2i", 0.1724, 0.4902, 0.1795], ["Np", "1a", 0, 0, 0], ["Np", "1h", 0.5, 0.5, 0.5], ["O", "2i", 0.0725, 0.2674, 0.9868], ["O", "2i", 0.1925, 0.4913, 0.5452], ["O", "2i", 0.1788, 0.8559, 0.1541], ["O", "2i", 0.3155, 0.869, 0.6435], ["O", "2i", 0.3485, 0.1259, 0.2533], ["O", "2i", 0.4594, 0.4653, 0.8063], ["H", "2i", 0.2883, 0.9657, 0.5341], ["H", "2i", 0.3408, -0.0005, 0.1911], ["H", "2i", 0.488, 0.0975, 0.2811]], "relaxed_in": "r²SCAN", "starting_structure": "a guess, made by putting other elements into another crystal's structure, and relaxing or resizing it with learned potentials"}, "values": {"sites": {"Eu": {"isomer_shift_mm_per_s": -1.1, "quadrupole_coupling_mm_per_s": null}}}, "ground_state": {"method": "r²SCAN", "program": "dft", "energy_above_hull_meV_per_atom": 0, "magnetic_order": "ferrimagnetic", "kind_of_order_is_decided_in_this_method": false}, "notes_on_the_results": {"notes": ["At Eu the calculation gives a quadrupole coupling eQVzz of +9.80 mm/s, from Vzz = +7.80 at 47° to its shortest bond (to O) and η = 0.64, with Vzz in 10²¹ V/m².", "No quadrupole coupling is given as a value, since the f shell isn't half full, and this calculation can't be relied on for which of its orbitals are filled.", "No hyperfine field is given, since in our tests at Eu and Gd its contact part was 3 to 8 times the whole measured field.", "The remaining notes are on the crystal's structure and ground state.", "Its Eu has a moment of about 6 μB, which marks it as trivalent, or nearly so. The real trivalent ion has no moment in its ground state, since its orbital moment, which is left out here, cancels its spin. r²SCAN also puts its one empty majority-spin 4f level at or just above the Fermi level, which closes any real gap or makes it far too narrow.", "The magnetic order is undecided, since the lowest states are too close to rank with confidence.", "The ground state's Fermi level lies about 0.1 eV below a gap of about 1.5 eV, with 2 holes between them for every 22 atoms. r²SCAN puts europium's filled 4f states too high, which often closes a gap, and then makes its magnetic order unreliable. In that functional the crystal's electrons nearly fill whole bands, so the real one may well be a semiconductor. r²SCAN puts the filled 5f levels of neptunium too high and the empty ones too low, which can close a gap, and then makes its magnetic order unreliable. Such salts are usually insulators, so the real crystal may well have a gap."]}, "run_times": {"this_property": ["r²SCAN single point with electric field gradients, with its SCF unconverged, 2 runs (22 atoms, spin-polarised): 14 min (384 k-points) and 24 min (800 k-points) on 16 vCPUs (Intel Xeon).", "r²SCAN single point with electric field gradients, 2 runs (22 atoms, spin-polarised): 14 min (384 k-points) and 18 min (800 k-points) on 32 vCPUs (Intel Xeon).", "Together these used 27 vCPU-hours."]}}